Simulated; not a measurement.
{"series": "desorption of a radical, as the crystal changes (reaction: CH₃* → CH₃(g); face: (0001)-2×2 with N adatoms; cover of the other sites: H; other atom's group: H; at a surface N adatom)", "what_changes": "the crystal", "about": "These values are gathered from the members' own records, and the series may have further members that aren't given here. A pair of members is compared in the methods that have both. The methods disagree on it if two put it in opposite orders, each by more than any stated margin, and it's otherwise too close to tell if one is within that margin. Signs are counted likewise. A percentage is null where the mean size is within the margin. Agreement between methods doesn't show that they're right.", "quantities": [{"quantity": "the desorption energy, in eV", "methods_and_checks": ["Plane-wave PAW DFT on slabs in the DFT code, with no zero-point terms. A learned potential proposed the structures, r²SCAN+rVV10 converged them, and any other method is a single point on those. Too few measurements were found to check this sort of step. Against the measured barrier to methyl's desorption from GaAs(001), whose face and coverage needn't be ours, r²SCAN+rVV10 was 0.37 eV too low (19% of its size). On the same structures the error was 0.26 eV (13%) in HSE06-D3(BJ), 0.36 eV (18%) in rev-vdW-DF2, 0.74 eV (38%) in RPBE. RPBE has no dispersion term, so can put a state that dispersion binds, as it does a large adsorbed molecule, far too high. The methods' agreement is therefore also counted without it."], "members": [{"member": "GaN", "r²SCAN+rVV10": 3.75, "HSE06-D3(BJ)": 4.09, "rev-vdW-DF2": 4.01, "RPBE": 3.55, "ωB97M-V": 4.18}, {"member": "InN", "r²SCAN+rVV10": 3.61, "HSE06-D3(BJ)": 3.93, "rev-vdW-DF2": 3.85, "RPBE": 3.41}], "agreement": {"margin": 0.03, "all methods but RPBE": {"on_each_member's_sign": {"agree": 2, "disagree": 0}, "on_each_pair's_order": {"agree": 1, "disagree": 0}}, "all methods": {"on_each_member's_sign": {"agree": 2, "disagree": 0}, "on_each_pair's_order": {"agree": 1, "disagree": 0}}, "HSE06-D3(BJ) against r²SCAN+rVV10": {"on_each_member's_sign": {"agree": 2, "disagree": 0}, "on_each_pair's_order": {"agree": 1, "disagree": 0}, "mean_difference": 0.33, "mean_absolute_difference_as_percent_of_the_mean_size": 9.0, "mean_absolute_difference_in_changes_between_members_as_percent_of_their_mean_size": 14.3}, "rev-vdW-DF2 against r²SCAN+rVV10": {"on_each_member's_sign": {"agree": 2, "disagree": 0}, "on_each_pair's_order": {"agree": 1, "disagree": 0}, "mean_difference": 0.25, "mean_absolute_difference_as_percent_of_the_mean_size": 6.8, "mean_absolute_difference_in_changes_between_members_as_percent_of_their_mean_size": 14.3}, "RPBE against r²SCAN+rVV10": {"on_each_member's_sign": {"agree": 2, "disagree": 0}, "on_each_pair's_order": {"agree": 1, "disagree": 0}, "mean_difference": -0.2, "mean_absolute_difference_as_percent_of_the_mean_size": 5.4, "mean_absolute_difference_in_changes_between_members_as_percent_of_their_mean_size": 0.0}}}]}